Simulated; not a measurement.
{"formula": "Li2SrPbO4", "space_group": "I-42m", "property": "spin–orbit splittings at the band edges", "method": {"name": "r²SCAN with spin–orbit coupling", "program": "dft", "known_error": "In our tests on 11 semiconductors with no atom heavier than tellurium, r²SCAN's split-off energies were typically 5% under the measured ones (in Carrier and Wei, arXiv:cond-mat/0403409), while its gaps are usually too narrow, and its spin splittings have had only one test against measurement (Sakano et al., arXiv:1205.3005)."}, "notes": ["The bands, and so the gap, were made self-consistent with spin–orbit coupling, with no atom moved.", "The remaining notes are on the crystal's structure and ground state.", "The gap in r²SCAN is typically 20 to 30% too narrow, by our tests."], "structure": {"cell": {"a": 5.496, "c": 6.965}, "sites": [["Li", "4d", 0, 0.5, 0.25], ["Sr", "2a", 0, 0, 0], ["Pb", "2b", 0, 0, 0.5], ["O", "8i", 0.218, 0.218, 0.3274]], "relaxed_in": "r²SCAN", "starting_structure": "a calculated one, made by putting other elements into a structure from the Materials Project or the Crystallography Open Database and relaxing it with the learned potential PET-OMat"}, "values": {"r²SCAN_gap_without_the_coupling_eV": 2.09, "r²SCAN_gap_with_the_coupling_eV": 2.1, "valence_top_at": "Γ", "conduction_bottom_at": "Γ", "valence_spin_splitting_meV": 0, "valence_spin_splitting_coefficient_α_eV_Å": "under 0.05", "conduction_spin_splitting_meV": 0, "conduction_spin_splitting_coefficient_α_eV_Å": "under 0.05"}, "ground_state": {"method": "r²SCAN", "program": "dft", "energy_above_hull_meV_per_atom": 27, "magnetic_order": "none"}, "notes_on_the_results": {"notes": ["Without the coupling, the valence edge at Γ has three levels within 230 meV. With it, the second pair of levels there lies 24 meV lower than the first, and the third 245 meV lower. The closest fit to one threefold level has a split-off energy of 39 meV. That doesn't count as a value, since unrelated levels can fit so small an energy by chance.", "Without the coupling, the conduction edge isn't a threefold level that lies clear of the other bands, so it gets no split-off energy.", "Spins at the valence edge: the band's two branches lie within 1 meV of each other. Near Γ they have no splitting that is linear in k, or one with a coefficient under 0.05 eV Å. The fit gives about 0.023, which is too small to be resolved here.", "Spins at the conduction edge: the band's two branches lie within 1 meV of each other. Near Γ they have no splitting that is linear in k, or one with a coefficient under 0.05 eV Å."]}, "run_times": {"this_property": ["r²SCAN+SOC single point with band energies (8 atoms, 5×5×5 k-mesh, with a search for the band edges over many further k-points): 11 s on 16 vCPUs (Intel Xeon)."]}}